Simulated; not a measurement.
{"formula": "SmAg2Si2", "space_group": "I4/mmm", "property": "surface energy and work function", "of": {"face": "(0 0 1)", "terminations": ["2 Ag, with Si at 1.52 Å beneath it as cut", "Si, with Sm at 1.15 Å beneath it as cut"]}, "method": {"name": "r²SCAN on a slab", "program": "our DFT code", "known_error": "In our r²SCAN tests, work functions were 0.2 eV too low on average and up to 0.7 (37 faces of 16 crystals), and five elements' mean surface energies within 21% of measurement; compounds' are untested."}, "notes": ["The surface stress is rough: in our test on one face of a metal, it went from 0.8 to 1.9 N/m with the mesh and the thickness.", "The cut breaks 22.8 Ag–Si (2.59 Å) and 22.8 Sm–Ag (3.39 Å) bonds per nm², for the two new faces together.", "The slab's two sides differ, so its energy and stress are their means, and any pair of numbers is in the order of the terminations.", "The slab is bare and stoichiometric. A learned potential (PET-OMat) chose its cut and starting positions, from which r²SCAN relaxed it, with its middle held. A reconstruction may have been missed, and no other thickness was tried.", "The remaining notes are on the crystal's structure and ground state.", "Sm is calculated as trivalent, with its 4f electrons held in the core, so their moment and levels are left out. Its PAW file is pslibrary's, regenerated with an added f projector that was set by agreement with VASP."], "structure": {"cell": {"a": 4.188, "c": 10.688}, "sites": [["Sm", "2a", 0, 0, 0], ["Ag", "4d", 0, 0.5, 0.25], ["Si", "4e", 0, 0, 0.3923]], "relaxed_in": "r²SCAN", "starting_structure": "a measured one from the Crystallography Open Database", "slab": {"atoms": 15, "thickness_A": 16.0, "surface_cell": {"a": 4.19, "b": 4.19, "gamma": 90.0}}}, "values": {"mean_surface_energy_J_per_m2": 1.34, "work_function_eV": [4.17, 4.85], "mean_tensile_surface_stress_averaged_over_directions_N_per_m": 1.3, "outer_atoms_move_out_from_slab_middle_A": [{"Ag": -0.13}, {"Si": 0.01}]}, "ground_state": {"method": "r²SCAN", "program": "our DFT code", "energy_above_hull_meV_per_atom": 0, "magnetic_order_without_4f_moments": "none"}, "notes_on_the_results": {"notes": ["Another cut of this face gives 1.3 J/m²."]}, "run_times": {"this_property": ["The learned potential PET-OMat, first guess at the structure, which DFT may not use (5 atoms): 11 s on 4 vCPUs (AMD EPYC).", "The learned potential PET-OMat, screening and relaxations of candidate slabs, 3 runs (at most 112 atoms): from 31 s (1 face) to 2.1 min (12 faces) on 16 vCPUs (AMD EPYC), summing to 3.1 min.", "Our DFT code, r²SCAN relaxation in a fixed cell, 5 runs (cell with vacuum): from 17 s (15 atoms, 81 k-points, 4 steps) to 86 s (40 atoms, 30 k-points, 5 steps) on 16 vCPUs (AMD EPYC), summing to 3.9 min.", "Our DFT code, r²SCAN single point, 6 runs: from 19 s (10 atoms, 1,300 k-points) to 89 s (40 atoms, 63 k-points, cell with vacuum) on 16 vCPUs (AMD EPYC), summing to 4.5 min.", "Our DFT code, r²SCAN single point, 4 runs: from 15 s (5 atoms, 13×13×13 k-mesh) to 59 s (5 atoms, 2,340 k-points) on 4 vCPUs (AMD EPYC), summing to 2.8 min.", "Together these used 3.3 vCPU-hours.", "These runs were for 5 cuts of its faces together."]}}